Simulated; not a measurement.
{"what": "Modifying a surface, as before an etch: added HF, on AlN(0001), with three F for every four top Al atoms", "coverage": "6 HF molecules in the cell, which is 6.0 per nm², or 1/2 for each (1×1) cell of the unreconstructed face", "series": "The coverage changes, through 1, 2, 4, 6 and 8 in the cell.", "method": "Plane-wave PAW DFT in our DFT code, with a smooth cutoff centred on 570 eV, a Γ-centred 2×2 mesh, a dipole correction, and Gaussian smearing of 0.02 eV, extrapolated to zero. Slabs and gases were relaxed in r²SCAN+rVV10. RPBE, rev-vdW-DF2 and HSE06 are single points on the r²SCAN+rVV10 structures and lattice, and of those only rev-vdW-DF2 has dispersion. The cell keeps the untreated lattice, so a modified layer can be strained. Energies have no zero-point, thermal or spin–orbit terms, and none is a barrier. Each slab's energy had a search for lower electronic states, spin-polarised ones included (a lighter one in HSE06). Each gas is the lowest of a few shapes, in each functional's own lowest spin, which needn't be the measured ground state.", "starting_surface": "Al₄₈F₉H₉N₄₈, over 100.1 Å². The slab was cut from the bulk crystal, with 4 bilayers, and H on three in four of the back's N atoms, which fills its bands. The lowest 2 bilayers and those H are held. The top's arrangement is the lowest in DFT of several that annealing with the learned potential PET-MAD-S proposed. The slab is undoped, so the field of the crystal's spontaneous polarisation isn't screened by carriers. Its lowest empty level lies at its back, which narrows its gap and can take an adsorbate's electron. In the pattern that was calculated for this cell, two F in three lean into uneven bridges.", "search": "Basin hopping with short anneals, on the learned potentials PET-MAD-XS and PET-MAD-S (1.6), which have no spin, tried 12,107 structures, with the added atoms on the surface, in its bonds and beneath it. From the lowest, 200 more were tried on another learned potential. The lowest structures on like materials and at a neighbouring coverage (after a further search) were also tried here, first on a learned potential. The structure shown was missed by this coverage's own search, and found by a further search from a neighbouring coverage's lowest. The surface's own atoms could move, but none was added or lost. A structure didn't count if a molecule had come off (but for a hydride that hydrogen bonds hold), if two like added atoms had bonded, if one lay among the held atoms, or if it stood over 6 Å above the starting top. DFT calculated 28 of them and relaxed 24, with PET-MAD-S choosing the optimiser's steps. The lowest in this cell needn't be the real surface's form, nor one that it can reach.", "known_errors": "This surface's values haven't been checked against measurements. On elemental metals, r²SCAN+rVV10 overbound 14 measured adatoms by a mean 12% of their bonds (0.41 eV), and RPBE erred by 5%. Against nine measured enthalpies of reactions among main-group gases, the bare electronic energies were off by a mean 2% (0.16 eV) in r²SCAN+rVV10, 8% in RPBE, 5% in rev-vdW-DF2 and 2% in HSE06. Against four of tungsten's fluorides, which also lack spin–orbit coupling, r²SCAN+rVV10 overbound by a mean 7% (0.9 eV). Removal energies haven't been checked against measurements, and aren't etch rates. They can jump by several eV between coverages, with how well the hole heals. Of about 1,600 whose remaining atoms another calculation also reached, a fifth were over 10% lower with the rest in its lowest known form. RPBE's removal energies can be far below the others'. In one test each on Si, TiN and HfO₂, relaxing the slabs in RPBE at its own volume raised them by 1, 5 and 19% (up to 0.65 eV), which closed under a fifth of that difference. A second search, twice as hard and from another seed, ended over 0.05 eV a cell above or below the first in 3 of 78 plain overlayers, and in 33 of 76 rebuilt layers. Those 33 differed by a median 3% of the mean reaction energy (0.04 eV), and four by over 10%. On the same structures and one k-point, VASP differed from our DFT code by a mean 0.7% in both 173 reaction energies (0.01 eV) and 100 removal energies (0.03 eV). Lower structures can still have been missed. A rebuilt layer's shift of levels depends on the structure that its search ended in, which all the methods share. In 76 such layers a second search moved it by a mean 22% (0.24 eV) in r²SCAN+rVV10, and by up to 2 eV, with a change of sign. It moved 78 plain overlayers' shifts by a mean 4%, and seven of those by 0.05 to 0.5 eV.", "lowest_structure_in_r²SCAN+rVV10": "Back bonds broken in the cell: 12 (4 of them to the starting surface's bridging OH, NHₓ or F). Added atoms that lie beneath a neighbour, other than H on N, O or a halogen: 3. Atoms other than H, N, O, S and halogens that lie over 1.2 Å from the starting places that they best match: 2 Al (up to 5.2 Å; 2 lifted by over 1.5 Å, and at most 2.9). Still whole: 0 of the 6 HF. New bonds among the surface's own atoms: 1 Al–N and 2 Al–F. Formed, and still on the surface: 1 NH₃ (1 bonded to an atom of the surface).", "reaction_energies_eV (negative is downhill)": [{"reaction": "HF(g) → HF(surface, split or whole)", "mean_from_the_starting_surface": {"r²SCAN+rVV10": -2.29, "RPBE": -1.73, "rev-vdW-DF2": -2.03, "HSE06": -2.05}, "methods_on_its_sign": "they agree", "mean_from_4_to_6_in_the_cell": {"r²SCAN+rVV10": -2.22, "RPBE": -1.81, "rev-vdW-DF2": -2.02, "HSE06": -2.06}}], "taking_off_an_atom": {"about": "The energy to take one atom of the surface into the gas, alone or with ligands from within 5 Å. PET-MAD-S ranked up to 12 unlike atoms that have enough within that reach, mostly with only their own and the nearest others, and DFT relaxed what the easiest of those left behind. That had no further search, so each value is an upper bound on its reaction's energy in this cell. A lone atom was taken from a modified site. Bonds and moves are net changes, since a like atom can drop into the hole. Only these products were tried.", "from_this_surface": [{"leaves_as": "AlF₃(g)", "its_unpaired_electrons_in_r²SCAN+rVV10": 0, "energy_eV": {"r²SCAN+rVV10": 3.21, "RPBE": 1.47, "rev-vdW-DF2": 2.61, "HSE06": 2.45}, "methods_on_the_sign": "they agree", "bonds_cut": {"Al–N": 1, "Al–F": 7}, "net_bonds_gained_by_the_rest": {"Al–N": 1}, "its_ligands": "It had 3 of its 3 ligands, but by the net change it left 1 of those behind, and took 1 from other atoms.", "atoms_tried": 2, "largest_move_of_the_rest_Å": 4.52}, {"leaves_as": "NH₃(g)", "its_unpaired_electrons_in_r²SCAN+rVV10": 0, "energy_eV": {"r²SCAN+rVV10": 1.76, "RPBE": 1.24, "rev-vdW-DF2": 1.62, "HSE06": 1.53}, "methods_on_the_sign": "they agree", "bonds_cut": {"Al–N": 1}, "its_ligands": "It had 3 of its 3 ligands already.", "atoms_tried": 1, "largest_move_of_the_rest_Å": 1.23}]}, "the_modified_layer": {"about": "All in r²SCAN+rVV10, as means over each group. For the surface's own atoms, two numbers are the values before and after the modification. Bonds are judged by distance. A back bond joins two of the starting surface's atoms, other than H and terminal groups, and counts as broken once it's 25% longer or another atom has gone into it. ICOHP (more negative for a stronger covalent bond, and not a bond energy) and the bond order ICOBI come from our DFT code's own, still provisional projection, and compare only between bonds of the same elements. Bader's charges are left out where their basins are in doubt. Löwdin's depend on the projection, and show only trends. The starting surface already has atoms like the added ones, so which count as added, here and in the structure, goes only by matching their places, and differs from the net change. That also counts any contact that has only slipped across our limit for a bond, with hardly a move.", "added_atoms": [{"atoms": "3 F, bonded to 1 Al", "height_over_those_Å": 1.3, "Bader_charge_e": -0.87, "Löwdin_charge_e": -0.55, "F–Al": {"length_Å": 1.651, "ICOHP_eV": -7.71, "ICOBI": 0.64}}, {"atoms": "3 F, bonded to 2 Al, with at least one of those over 0.6 Å above it", "height_over_those_Å": 0.35, "Bader_charge_e": -0.91, "Löwdin_charge_e": -0.46, "F–Al": {"length_Å": 1.846, "range_Å": [1.74, 2.01], "ICOHP_eV": -5.0, "ICOBI": 0.37}}, {"atoms": "6 H, bonded to 1 N", "height_over_those_Å": 0.29, "Bader_charge_e": 0.41, "Löwdin_charge_e": 0.34, "H–N": {"length_Å": 1.021, "ICOHP_eV": -8.95, "ICOBI": 0.85}}], "net_change_in_the_count_of_F_atoms, by_their_bonds_to_atoms_other_than_H": {"F with 1": 3, "F with 2": 2, "F with 3": 1}, "lowest_and_highest_added_atom_over_the_starting_top_Å": [-2.61, 3.01], "mean_distance_to_the_nearest_like_added_atom_Å": {"H": 1.93, "F": 2.71}, "the_surface's_atoms": [{"atoms": "3 Al, bonded to 1 F of the added atoms", "rise_Å": 0.04, "Bader_charge_e": [2.52, 2.53], "change_of_Löwdin_charge_e": 0.03, "back_bonds_an_atom": {"before": 4.0, "kept": 3.3, "broken": 0.7}, "kept_back_bonds": {"to": "F, N", "length_Å": [1.88, 1.903], "ICOHP_eV": [-5.61, -5.44], "ICOBI": [0.588, 0.576]}}, {"atoms": "1 Al, bonded to 2 F of the added atoms", "rise_Å": 0.12, "Bader_charge_e": [2.52, 2.57], "change_of_Löwdin_charge_e": 0.08, "back_bonds_an_atom": {"before": 5.0, "kept": 3.0, "broken": 2.0}, "kept_back_bonds": {"to": "F, N", "length_Å": [1.986, 1.9], "ICOHP_eV": [-4.5, -4.9], "ICOBI": [0.477, 0.477]}}, {"atoms": "2 lifted Al, bonded to 2 F of the added atoms", "rise_Å": 2.78, "Bader_charge_e": [2.53, 2.64], "change_of_Löwdin_charge_e": 0.32, "back_bonds_an_atom": {"before": 3.5, "kept": 0.5, "broken": 3.0, "new": {"F": 0.5, "N": 0.5}}, "kept_back_bonds": {"to": "F", "length_Å": [1.837, 1.85], "ICOHP_eV": [-5.15, -4.72], "ICOBI": [0.401, 0.326]}}, {"atoms": "3 N, bonded to 1 H of the added atoms", "rise_Å": 0.06, "Bader_charge_e": [-2.47, -2.05], "change_of_Löwdin_charge_e": 0.11, "back_bonds_an_atom": {"before": 4.0, "kept": 3.0, "broken": 1.0}, "kept_back_bonds": {"to": "Al", "length_Å": [1.878, 1.896], "ICOHP_eV": [-5.73, -5.52], "ICOBI": [0.609, 0.582]}}, {"atoms": "1 lifted N, bonded to 3 H of the added atoms", "rise_Å": 4.39, "Bader_charge_e": [-2.46, -1.25], "change_of_Löwdin_charge_e": 0.32, "back_bonds_an_atom": {"before": 4.0, "kept": 0.0, "broken": 4.0, "new": {"Al": 1.0}}}], "broken_back_bonds_in_the_cell": 12}, "levels_eV": {"about": "The edges are the highest filled and lowest empty levels on the mesh, from the vacuum over the top face. The whole slab's are often states of its untreated back, so the upper half's take only levels with a third or more of their weight above about the starting slab's middle, and can jump by 1 eV or more as a level crosses that share. They are a thin slab's, which may be surface states, and aren't the bulk's ionisation energy or electron affinity.", "edges": {"r²SCAN+rVV10": {"before": {"whole_slab": [-8.36, -4.85], "upper_half": [-8.36, -3.7]}, "after": {"whole_slab": [-7.35, -4.78], "upper_half": [-7.35, -2.93]}}, "HSE06": {"before": {"whole_slab": [-9.02, -5.02], "upper_half": [-9.02, -3.43]}, "after": {"whole_slab": [-8.02, -4.96], "upper_half": [-8.02, "none near the gap"]}}}, "rise_of_the_vacuum_level_over_the_held_atoms'_potential": {"r²SCAN+rVV10": -0.07, "RPBE": -0.1, "rev-vdW-DF2": -0.13, "HSE06": -0.05}}, "other_structures": {"others_that_r²SCAN+rVV10_relaxed_to_within_0.01_to_0.2_eV_a_cell": 2, "some_with_other_sites_or_bonds (which needn't be the next lowest)": [{"r²SCAN+rVV10_energy_above_this_one_eV_a_cell": 0.27, "added_atoms": "6 H bonded to 1 N; 3 F bonded to 2 Al, with at least one of those over 0.6 Å above it; 2 F bonded to 1 Al; 1 F bonded to 2 Al. Broken bonds of the surface's own: 11. New ones: 3."}, {"r²SCAN+rVV10_energy_above_this_one_eV_a_cell": 0.31, "added_atoms": "6 H bonded to 1 N; 3 F bonded to 1 Al; 3 F bonded to 2 Al, with at least one of those over 0.6 Å above it. Broken bonds of the surface's own: 10. New ones: 5."}, {"r²SCAN+rVV10_energy_above_this_one_eV_a_cell": 0.6, "added_atoms": "6 H bonded to 1 N; 2 F bonded to 1 Al; 2 F bonded to 2 Al; 1 F bonded to 2 Al, with at least one of those over 0.6 Å above it; 1 F bonded to 3 Al. Broken bonds of the surface's own: 8."}]}, "structure": {"about": "Relaxed in r²SCAN+rVV10, in Cartesian Å, and without its 57 deepest atoms.", "cell": [[10.752, 0.0, 0.0], [-5.376, 9.311, 0.0], [0.0, 0.0, 30.0]], "added": ["H 3.13 1.14 15.81", "F 2.70 7.79 15.25", "H 4.43 1.94 15.20", "F -2.08 8.04 15.04", "H 3.00 2.01 14.42", "F -2.97 9.30 12.86", "F 1.46 6.55 12.84", "F -1.30 2.28 12.57", "H 0.10 4.55 10.93", "H -1.45 5.44 10.84", "H 6.64 3.82 10.79", "F -1.58 2.94 10.20"], "others": ["N 3.61 1.39 14.95", "F 0.39 8.63 14.38", "Al -1.40 9.05 13.90", "Al 1.99 8.00 13.80", "F 1.91 2.94 12.80", "F 3.60 7.67 12.80", "F 4.41 4.61 12.77", "F -3.54 6.22 12.77", "F 4.67 1.05 12.68", "F 7.27 0.06 12.67", "F -1.00 7.76 12.63", "F 5.36 9.31 12.26", "Al -0.80 1.42 11.24", "Al 4.46 7.86 11.21", "Al -3.66 9.29 11.20", "Al 1.86 3.04 11.13", "Al 7.13 6.21 11.12", "Al 4.46 4.65 11.11", "Al 1.82 6.28 11.08", "Al 4.51 1.51 10.97", "Al -0.92 7.81 10.91", "Al 7.16 0.11 10.90", "N 1.03 4.66 10.52", "N 3.59 6.24 10.51", "N 6.24 7.73 10.49", "N 0.92 1.57 10.48", "N 3.61 3.08 10.47", "N 0.90 7.77 10.45", "N 6.23 4.70 10.45", "N 8.95 0.04 10.42", "N -1.88 9.31 10.41", "N -1.86 6.26 10.41", "N 6.20 1.50 10.37", "Al 3.60 6.22 8.61", "Al 6.26 7.76 8.61", "Al 0.90 1.55 8.60", "Al 0.91 4.65 8.59", "Al 3.59 3.10 8.58", "Al 6.26 1.56 8.57", "Al 6.27 4.65 8.57", "Al 8.97 0.00 8.56", "Al 0.90 7.77 8.55", "Al 3.55 0.02 8.55", "Al -1.81 6.19 8.53", "Al 8.97 3.08 8.47", "N -0.89 4.65 7.97", "N 1.79 6.20 7.97", "N 1.79 3.11 7.96", "N 4.48 4.66 7.96", "N -0.90 7.76 7.96", "N 4.48 7.76 7.96", "N 7.16 6.20 7.95", "N -3.61 9.31 7.95", "N 7.18 3.12 7.95", "N 1.80 9.31 7.93", "N -0.88 1.54 7.93", "N 4.46 1.56 7.93"]}, "beyond_DFT": {"method": "The RPA is exact exchange and the random-phase approximation's correlation on PBEsol's orbitals, in our DFT code, as single points without spin on the r²SCAN+rVV10 structures, and rSE adds renormalised single excitations. The slabs have one shifted k-point, or 2×2 where that needed a large correction, and 10 Å or more of vacuum, and the response a cutoff of 200 eV, with our DFT code's own corrections for the mesh and that cutoff. A 2×2 mesh moved three such energies by at most 2%, and six with large corrections by 1 to 22% (about 0.02 eV at most). 400 eV moved three on Si(100) by about 1%. These values haven't been checked against measurements.", "k_mesh": "1×1", "reaction": "HF(g) → HF(surface, split or whole)", "mean_from_the_starting_surface_eV": {"RPA": -2.15, "RPA+rSE": -2.2}}, "run_times": ["r²SCAN+rVV10 relaxation of the starting surface in our DFT code, with other functionals' single points (114 atoms): 636 s on 16 vCPUs (Intel Xeon).", "r²SCAN+rVV10 relaxations of a gas in our DFT code, with other functionals' single points, 3 runs (2 to 4 atoms): 56 to 1,851 s each on 8 vCPUs (AMD EPYC).", "r²SCAN+rVV10 relaxations with the treatment undone, in our DFT code (114 atoms): 113 s on 16 vCPUs (Intel Xeon 6975P-C).", "HSE06 single points in our DFT code, from r²SCAN+rVV10's states, 2 runs (114 to 126 atoms): 40 to 59 s each on one H100.", "basin hopping on the learned potentials PET-MAD-XS and PET-MAD-S (1.6), 5 runs (126 atoms): 3,450 to 4,493 s each on 16 vCPUs (AMD EPYC, Intel Xeon).", "random changes to structures, with no calculation: 9 s on 4 vCPUs (AMD EPYC).", "relaxations with a learned potential, and not DFT, 6 runs (126 atoms): 2 to 15 s each on one shared H100.", "r²SCAN+rVV10 relaxations of a coverage's candidates in our DFT code, with other functionals' single points, 3 runs (126 atoms): 910 to 2,003 s each on 16 vCPUs (AMD EPYC, Intel Xeon 6975P-C).", "r²SCAN+rVV10 relaxations of the surfaces that products leave behind, in our DFT code, with other functionals' single points (122 atoms): 1,119 s on 16 vCPUs (Intel Xeon 6975P-C).", "the RPA on PBEsol's orbitals, in our DFT code, 2 runs (114 to 126 atoms): 42 to 43 s each on one H100.", "the RPA on PBEsol's orbitals, in our DFT code (2 atoms): 10 s on one H200."]}